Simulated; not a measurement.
{"formula": "Hf2Co2Si", "space_group": "Cmmm", "property": "orbital make-up of the electronic states", "method": {"name": "r²SCAN, with Löwdin's projections of the states", "program": "our DFT code", "known_error": "In our tests on 61 crystals, our DFT code and VASP agreed within 0.05 eV on a centre and 1 point on a share nine times in ten, but another choice of orbitals often changes a share by 10 to 60% of itself, and typically moves a centre by 0.1 eV, or by 0.3 for an early metal's d and 0.7 for a metal's p."}, "notes": ["Our DFT code projects the states on free atoms' orbitals, made orthogonal by Löwdin's method, and our own script averages over energy, so counts and shares are approximate.", "A shell's centre is the mean energy of the middle 80% of its filled states, over all its element's atoms, and its marks are the means around their 10% and 90% points. Its count includes its share of the bonds, so a formally empty shell has one too.", "Energies are from the Fermi level, and states are counted down to −12 eV, or −17 for Hf 5d and Si 3p. A shell may have gaps between its marks, so its centre is a mean and needn't be a level. Weight in a distant band can pull a mark far out, and the centre too.", "Densities of states are of both spins, and are converged to about 5%, except beside narrow peaks and in dips. Those at the Fermi level are averaged over about 0.1 eV, so beside a steep edge they take in its tail.", "The rest of the states lies in shells that aren't named, such as most elements' outer s, or in no orbital, as between the atoms. Most metals' empty p shells aren't projected on, so their neighbours' counts and shares take in part of that weight.", "These states are calculated without spin–orbit coupling, which would split Hf 5d.", "The remaining notes are on the crystal's structure and ground state.", "r²SCAN puts the magnetic metals Cr, Fe and Co too low in energy beside many of their compounds, so one that has been made can seem unstable, most of all where that element is among its competing phases.", "r²SCAN can give a metal moments that are too large, or that the real one lacks, and can choose the wrong order."], "values": {"filled_shells": {"Hf 5d": {"electrons_per_atom": 3.1, "centre_eV": -2.59, "lower_mark_eV": -5.4, "upper_mark_eV": -0.5}, "Co 3d": {"electrons_per_atom": 7.9, "centre_eV": -2.2, "lower_mark_eV": -3.7, "upper_mark_eV": -0.9}, "Si 3p": {"electrons_per_atom": 3.0, "centre_eV": -3.41, "lower_mark_eV": -6.0, "upper_mark_eV": -0.9}}, "states_at_the_fermi_level_per_eV_per_atom": 0.68, "mean_states_per_eV_per_atom_in_ranges_from_the_fermi_level": {"−1.5 to 0 eV": 1.01, "−0.3 to 0 eV": 0.45, "0 to 0.3 eV": 0.68, "0 to 1.5 eV": 0.62}, "shares_at_the_fermi_level_percent": {"Hf 5d": 41, "Co 3d": 34, "Si 3p": 11, "the rest": 14}, "states_at_the_fermi_level_per_eV_per_atom_of_its_element": {"Hf 5d": 0.7, "Co 3d": 0.58, "Si 3p": 0.37}}, "structure": {"cell": {"a": 3.987, "b": 12.352, "c": 3.162}, "sites": [["Hf", "4i", 0, 0.1384, 0], ["Co", "4j", 0, 0.3173, 0.5], ["Si", "2c", 0.5, 0, 0.5]], "relaxed_in": "r²SCAN", "starting_structure": "a guess, made by putting other elements into a structure that a learned potential had relaxed, and scaling its cell"}, "ground_state": {"method": "r²SCAN", "program": "our DFT code", "energy_above_hull_meV_per_atom": 261, "magnetic_order": "antiferromagnetic"}, "notes_on_the_results": {"notes": ["Within 1.5 eV of the Fermi level the density of states, per eV and atom and averaged over about 0.1 eV, is highest (1.61) at −1.40 eV. Within 1.5 eV of the Fermi level it is lowest (0.43) at −0.20 eV."]}, "run_times": {"this_property": ["Our DFT code, r²SCAN single point with density of states (10 atoms, 297 k-points, 2,142-point k-mesh for the density of states, spin-polarised): 50 s on 16 vCPUs (AMD EPYC)."]}}